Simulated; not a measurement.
{"formula": "NiZnSb", "space_group": "F-43m", "property": "orbital make-up of the electronic states", "method": {"name": "r²SCAN, with Löwdin's projections of the states", "program": "our DFT code", "known_error": "In our tests on 61 crystals, our DFT code and VASP agreed within 0.05 eV on a centre and 1 point on a share nine times in ten, but another choice of orbitals often changes a share by 10 to 60% of itself, and typically moves a centre by 0.1 eV, or by 0.3 for an early metal's d and 0.7 for a metal's p."}, "notes": ["Our DFT code projects the states on free atoms' orbitals, made orthogonal by Löwdin's method, and our own script averages over energy, so counts and shares are approximate.", "A shell's centre is the mean energy of the middle 80% of its filled states, over all its element's atoms, and its marks are the means around their 10% and 90% points. Its count includes its share of the bonds, so a formally empty shell has one too.", "In our tests against measurement (in arXiv:1505.05245 and arXiv:2007.11150), r²SCAN put the d states of Zn and Cd 1.6 to 3.2 eV too high.", "Energies are from the Fermi level, and states are counted down to −12 eV, or −17 for Zn 3d, Sb 5s and Sb 5p. A shell may have gaps between its marks, so its centre is a mean and needn't be a level. Weight in a distant band can pull a mark far out, and the centre too.", "Densities of states are of both spins, and are converged to about 5%, except beside narrow peaks and in dips. Those at the Fermi level are averaged over about 0.1 eV, so beside a steep edge they take in its tail.", "The rest of the states lies in shells that aren't named, such as most elements' outer s, or in no orbital, as between the atoms. Most metals' empty p shells aren't projected on, so their neighbours' counts and shares take in part of that weight.", "These states are calculated without spin–orbit coupling, which would split Sb 5p."], "values": {"filled_shells": {"Ni 3d": {"electrons_per_atom": 9.0, "centre_eV": -2.1, "lower_mark_eV": -3.6, "upper_mark_eV": -1.0}, "Zn 3d": {"electrons_per_atom": 10.0, "centre_eV": -7.51, "lower_mark_eV": -7.7, "upper_mark_eV": -7.1}, "Sb 5s": {"electrons_per_atom": 1.7, "centre_eV": -10.02, "lower_mark_eV": -11.5, "upper_mark_eV": -4.8}, "Sb 5p": {"electrons_per_atom": 4.0, "centre_eV": -3.83, "lower_mark_eV": -6.9, "upper_mark_eV": -0.8}}, "states_at_the_fermi_level_per_eV_per_atom": 0.36, "mean_states_per_eV_per_atom_in_ranges_from_the_fermi_level": {"−1.5 to 0 eV": 0.65, "−0.3 to 0 eV": 0.4, "0 to 0.3 eV": 0.34, "0 to 1.5 eV": 0.26}, "shares_at_the_fermi_level_percent": {"Sb 5p": 42, "Ni 3d": 35, "Sb 5s": 3, "Zn 3d": 1, "the rest": 19}, "states_at_the_fermi_level_per_eV_per_atom_of_its_element": {"Ni 3d": 0.38, "Zn 3d": 0.014, "Sb 5s": 0.036, "Sb 5p": 0.45}}, "structure": {"cell": {"a": 5.882}, "sites": [["Ni", "4a", 0, 0, 0], ["Zn", "4c", 0.25, 0.25, 0.25], ["Sb", "4d", 0.75, 0.75, 0.75]], "relaxed_in": "r²SCAN", "starting_structure": "a calculated one from the Materials Project"}, "ground_state": {"method": "r²SCAN", "program": "our DFT code", "energy_above_hull_meV_per_atom": 0, "magnetic_order": "none"}, "notes_on_the_results": {"notes": ["Within 1.5 eV of the Fermi level the density of states, per eV and atom and averaged over about 0.1 eV, is highest (1.01) at the lower end of that range. Within 1.5 eV of the Fermi level it is lowest (0.22) at +0.60 eV."]}, "run_times": {"this_property": ["Our DFT code, r²SCAN single point with density of states (3 atoms, 11×11×11 k-mesh, 19×19×19 k-mesh for the density of states): 7 s on 4 vCPUs (AMD EPYC)."]}}